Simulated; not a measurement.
{"formula": "NbI3", "space_group": "C2/c", "property": "electric field gradients and quadrupole couplings", "method": {"name": "r²SCAN+rVV10", "program": "dft", "known_error": "In our tests on 74 crystals, none a known magnet or with a U, 83 quadrupole couplings lay typically 10% from the measured ones, but small ones can be far off, and in four salts with nearly degenerate d orbitals Fe's Mössbauer splittings were mostly 1.6 to 3 times too large."}, "notes": ["The gradients are for atoms at rest. Vzz is the tensor's principal value of largest size. A coupling is the size of eQVzz/h, for the isotope's tabulated quadrupole moment Q (Stone, IAEA, INDC(NDS)-0833, 2021). A site's number counts its element's sites in the structure's order.", "Spin–orbit coupling is left out, which can move the gradients at and beside I. In our tests it moved some heavy elements' by next to nothing, and Bi's in Bi₂Se₃ by over half.", "The gradients are those of the magnetic state, whose order, uneven filling of the orbitals or slight distortion can give a site a gradient or an asymmetry that the structure's symmetry forbids. Where it makes a site's atoms differ, the largest is given. An NQR line leaves out the hyperfine field of that order, which would split it.", "The remaining notes are on the crystal's structure and ground state.", "Without a U, the gap in r²SCAN+rVV10 of a compound with moments on an open d shell can be several times too narrow.", "r²SCAN+rVV10 can choose the wrong magnetic order, or give one to a crystal that really has none."], "caution": "Some of these results are doubtful; see the notes after them.", "values": {"sites": {"Nb": {"Vzz_1e21_V_per_m2": -10.4, "asymmetry": 0.84, "isotope": "93Nb", "quadrupole_coupling_size_MHz": 80.7, "highest_NQR_line_MHz": 12.7}, "I1": {"Vzz_1e21_V_per_m2": -24.7, "asymmetry": 0.71, "Vzz_axis": "along a", "isotope": "127I", "quadrupole_coupling_size_MHz": 410, "highest_NQR_line_MHz": 114}, "I2": {"Vzz_1e21_V_per_m2": -25.4, "asymmetry": 0.7, "Vzz_axis": "at 89° to its shortest bond (to Nb)", "isotope": "127I", "quadrupole_coupling_size_MHz": 423, "highest_NQR_line_MHz": 118}}}, "structure": {"cell": {"a": 12.505, "b": 7.192, "c": 6.467, "beta": 90.68}, "sites": [["Nb", "4a", 0, 0, 0], ["I", "4e", 0, 0.3251, 0.25], ["I", "8f", 0.1625, 0.162, 0.7477]], "relaxed_in": "r²SCAN+rVV10", "starting_structure": "a calculated one from the Materials Project"}, "ground_state": {"method": "r²SCAN+rVV10", "program": "dft", "energy_above_hull_meV_per_atom": 39, "magnetic_order": "antiferromagnetic"}, "notes_on_the_results": {"notes": ["By Löwdin's projections, I1's p orbital along the axis of Vzz holds 1.84 electrons, and the two across it 1.67 each on average; I2's p orbital along the axis of Vzz holds 1.85 electrons, and the two across it 1.67 each on average. These counts move charge from anions to cations, so they compare only between sites with like neighbours, and to about 0.03 electron. In our tests an imbalance of under 0.2 electron followed the gradient poorly.", "Where the asymmetry is near 1, Vzz's sign and axis say little.", "The remaining notes are on the crystal's structure and ground state.", "The crystal's relaxation began in space group C2/m with 8 atoms in the primitive cell, and didn't keep that symmetry.", "Against the structure on which the magnetic orders were first compared, the lowest one's relaxation strains the crystal by up to 3.6%.", "The starting and relaxed structures are both distorted forms of one more symmetric crystal, but about different axes of it. The given structure, and any values by direction, are those of one domain of that distortion. A mixture of domains, or warmth, could average the distortion out."]}, "run_times": {"this_property": ["r²SCAN+rVV10 single point with electric field gradients (16 atoms, 72 k-points, spin-polarised): 96 s on 16 vCPUs (AMD EPYC).", "r²SCAN+rVV10 single point (16 atoms, 72 k-points, spin-polarised): 86 s on 16 vCPUs (AMD EPYC).", "Together these used 49 vCPU-minutes."]}}